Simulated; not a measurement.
{"formula": "CsTl2F7", "space_group": "Cmmm", "property": "band gap", "method": {"name": "HSE06, without phonons or spin–orbit coupling, but for the values that name the coupling", "program": "dft", "known_error": "In our tests on 150 semiconductors to which it gave 1 to 4 eV, HSE06 missed the measured gap by 0.3 eV on average, and was up to about 1 eV too narrow in ionic ones."}, "notes": ["The change that spin–orbit coupling makes to the gap is from HSE06 made self-consistent with it.", "Coordinates of k are in the reciprocal axes of the conventional cell."], "values": {"band_gap_eV": 3.88, "gap_type": "indirect", "valence_top_at": "zone-boundary point k = (0.5, 0.5, 0.5)", "conduction_bottom_at": "Γ", "least_direct_gap_eV": 4.03, "least_direct_gap_at": "Γ", "band_gap_with_spin_orbit_eV": 3.85, "least_direct_gap_with_spin_orbit_eV": 4.04}, "structure": {"cell": {"a": 6.855, "b": 11.577, "c": 4.383}, "sites": [["Cs", "2a", 0, 0, 0], ["Tl", "4j", 0, 0.3088, 0.5], ["F", "2c", 0.5, 0, 0.5], ["F", "4i", 0, 0.2956, 0], ["F", "8q", 0.1891, 0.1465, 0.5]], "relaxed_in": "r²SCAN", "starting_structure": "a calculated one from the Alexandria database"}, "ground_state": {"method": "r²SCAN", "program": "dft", "energy_above_hull_meV_per_atom": 0, "band_gap_eV": 2.69, "band_gap_with_spin_orbit_eV": 2.67, "magnetic_order": "none"}, "run_times": {"this_property": ["HSE06 single point with band energies, 2 runs (10 atoms): 7 s (60 k-points, bands at 3 k-points) and 9 s (36 k-points, bands at 1 k-point) on 16 vCPUs.", "HSE06+SOC single point with band energies (10 atoms, 36 k-points, bands at 1 k-point): 21 s on 16 vCPUs (AMD EPYC).", "Together these used 9.9 vCPU-minutes."]}}